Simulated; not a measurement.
{"formula": "Sr2CaAl2As4", "space_group": "C2/m", "property": "Seebeck coefficient against doping and temperature", "of": {"carriers": "holes"}, "method": {"name": "Boltzmann equation at a constant relaxation time, on HSE06's bands with spin–orbit coupling, as our own script fitted them to its levels and r²SCAN's", "program": "The DFT code and BoltzTraP2 26.3.1", "known_error": "In our tests on 16 doped crystals with gaps under 1 eV in r²SCAN, it missed 66 measured coefficients by 20 μV/K in the median, and nine in ten by under 70."}, "notes": ["BoltzTraP2 interpolated the bands from 454 k-points that symmetry leaves distinct, and misses further points near the edges by about 1 meV.", "Each mass is that of one parabolic band with as many holes and the same conductivity or Seebeck coefficient. Those are of the holes alone, and count the undoped crystal's own among them.", "The values without an axis are for grains of all orientations side by side. In so low a symmetry the axes are the conductivity's principal ones, which are found anew at each doping and temperature.", "While one sign of carrier conducts, the coefficient depends on how the relaxation time changes with energy, and not on its length. The second set of values has scattering in proportion to the density of states, which in doped crystals missed measurements by more, nearly always falling short, and sometimes had the wrong sign.", "The highest power factor is sought among the dopings of 10¹⁷ to 10²¹ per cm³ that give the coefficient the carriers' own sign, and leave the Fermi level within 0.5 eV of the gap.", "Doping only moves the Fermi level in the static crystal's bands, which is crude at 10²¹ per cm³. Phonon drag and polarons are left out, and whether the crystal can be so doped or so heated isn't calculated."], "caution": "Some of these results are doubtful; see the notes after them.", "structure": {"cell": {"a": 15.612, "b": 4.059, "c": 7.527, "beta": 109.82}, "sites": [["Sr", "4i", 0.1222, 0, 0.5422], ["Ca", "2a", 0, 0, 0], ["Al", "4i", 0.3291, 0, 0.0195], ["As", "4i", 0.2133, 0, 0.1954], ["As", "4i", 0.4751, 0, 0.2601]], "relaxed_in": "r²SCAN+rVV10", "starting_structure": "a calculated one from the Alexandria database"}, "values": {"net_doping_per_cm3": [1e+18, 1e+19, 1e+20, 1e+21], "seebeck_coefficient_microvolt_per_K": {"300 K": [500, 305, 136, 35], "600 K": [600, 404, 216, 68], "900 K": [228, 449, 265, 97]}, "seebeck_coefficient_with_scattering_by_density_of_states_microvolt_per_K": {"300 K": [438, 245, 88, 5], "600 K": [530, 340, 158, 22], "900 K": [-136, 366, 203, 45]}, "seebeck_coefficient_by_axis_microvolt_per_K": {"best conducting": {"300 K": [500, 305, 132, 29], "600 K": [594, 397, 207, 59], "900 K": [524, 447, 255, 90]}, "second": {"300 K": [501, 306, 133, 52], "600 K": [624, 436, 251, 93], "900 K": [-160, 463, 303, 122]}, "third": {"300 K": [500, 306, 150, 25], "600 K": [592, 395, 205, 46], "900 K": [454, 438, 246, 69]}}, "conductivity_over_relaxation_time_1e18_per_ohm_m_s": {"300 K": [0.051, 0.5, 4.8, 40], "600 K": [0.047, 0.47, 4.6, 37], "900 K": [0.08, 0.43, 4.2, 34]}, "conductivity_over_relaxation_time_by_axis_1e18_per_ohm_m_s": {"best conducting": {"300 K": [0.098, 0.98, 9.3, 66], "600 K": [0.088, 0.88, 8.5, 61], "900 K": [0.11, 0.78, 7.5, 56]}, "second": {"300 K": [0.028, 0.28, 2.6, 37], "600 K": [0.028, 0.28, 2.9, 35], "900 K": [0.1, 0.31, 3.1, 33]}, "third": {"300 K": [0.027, 0.26, 2.5, 18], "600 K": [0.025, 0.25, 2.4, 16], "900 K": [0.031, 0.21, 2.1, 14]}}, "undoped_seebeck_coefficient_microvolt_per_K": {"600 K": -239, "900 K": -180}, "undoped_seebeck_coefficient_with_scattering_by_density_of_states_microvolt_per_K": {"600 K": -551, "900 K": -384}, "undoped_seebeck_coefficient_by_axis_microvolt_per_K": {"best conducting": {"600 K": -630, "900 K": -451}, "second": {"600 K": 406, "900 K": 330}, "third": {"600 K": 218, "900 K": 177}}, "undoped_conductivity_over_relaxation_time_1e18_per_ohm_m_s": {"600 K": 0.0034, "900 K": 0.079}, "undoped_conductivity_over_relaxation_time_by_axis_1e18_per_ohm_m_s": {"best conducting": {"600 K": 0.0061, "900 K": 0.15}, "second": {"600 K": 0.003, "900 K": 0.065}, "third": {"600 K": 0.001, "900 K": 0.022}}, "undoped_carriers_of_each_sign_per_cm3": {"600 K": 2.4e+16, "900 K": 6e+17}, "fermi_level_below_the_valence_band_top_eV": {"300 K": [-0.08, -0.02, 0.06, 0.28], "600 K": [-0.23, -0.11, 0.03, 0.27], "900 K": [-0.38, -0.22, -0.03, 0.25]}, "conductivity_mass_in_electron_masses": {"300 K": [0.55, 0.56, 0.59, 0.7], "600 K": [0.6, 0.6, 0.62, 0.75], "900 K": [0.66, 0.66, 0.67, 0.82]}, "seebeck_mass_in_electron_masses": {"300 K": [1.1, 1.1, 1.1, 1.2], "600 K": [1.2, 1.2, 1.2, 1.2], "900 K": [1.2, 1.2, 1.2, 1.2]}, "highest_power_factor_over_relaxation_time_1e10_W_per_m_K2_s": {"300 K": 9.1, "600 K": 25, "900 K": 39}, "doping_at_that_power_factor_per_cm3": {"300 K": 2e+20, "600 K": 3e+20, "900 K": 4e+20}, "seebeck_coefficient_at_that_power_factor_microvolt_per_K": {"300 K": 106, "600 K": 140, "900 K": 159}, "gap_of_these_bands_eV": 0.78}, "ground_state": {"method": "r²SCAN+rVV10", "program": "dft", "energy_above_hull_meV_per_atom": 42, "magnetic_order": "none"}, "notes_on_the_results": {"notes": ["The bands are r²SCAN's, corrected by a fit to HSE06's own levels at 50 k-points. Near the edges the fit misses a point that is left out of it by about 1 meV, on average.", "The bands have a gap of 0.78 eV, against a gap of 0.55 eV in r²SCAN with spin–orbit coupling. HSE06 was made self-consistent on a thin k-mesh, which can widen a narrow gap by about 0.05 eV.", "Within 0.3 eV of their top, the valence bands have maxima at a point near k = (0.99, 0.14, 0) (2 valleys) and at the zone-boundary point k = (1, 0, −0.5) (one valley, 0.10 eV lower). Here k is in the reciprocal axes of the conventional cell. Valleys with a barrier of under 15 meV between them count as one.", "The undoped crystal's own electrons and holes change the coefficient by 10 μV/K or more up to 10¹⁸ per cm³ at 900 K, and the second set's often at heavier doping and lower temperature too. Those values hang on the gap, and on giving electrons and holes the same relaxation time.", "The undoped values hang on the gap, and the coefficient above all on the assumption that electrons and holes have the same relaxation time. At 600 K they hold only for a perfect crystal, since a real one's defects can outnumber so few carriers. At 300 K the gap is too wide for the sums to give them.", "The remaining notes are on the crystal's structure and ground state.", "At its size, the gap in r²SCAN+rVV10 is typically 20 to 40% too narrow, by our tests, and can be under half the real one."]}, "run_times": {"this_property": ["r²SCAN single point, 2 runs (9 atoms): 11 s (48 k-points) and 14 s (200 k-points) on 4 vCPUs (AMD EPYC).", "r²SCAN single point with band energies (9 atoms, 108 k-points, bands at 178 k-points): 13 s on 16 vCPUs (AMD EPYC).", "r²SCAN single point with band energies, 2 runs (9 atoms, 108 k-points): 14 s (bands at 26 k-points) and 17 s (bands at 32 k-points) on 4 vCPUs (AMD EPYC).", "r²SCAN+SOC single point with band energies, 7 runs (9 atoms, 80 k-points): from 19 s (bands at 85 k-points) to 37 s (bands at 7 k-points) on 16 vCPUs, summing to 3.1 min.", "Gaussian-process model of a hybrid's correction to the bands, 3 runs: 1 to 2 s each on 4 vCPUs (AMD EPYC), summing to 5 s.", "HSE06+SOC single point with band energies, 2 runs (9 atoms, 16 k-points, light settings): 1.8 min (bands at 19 k-points) and 2.2 min (bands at 24 k-points) on 16 vCPUs (Intel Xeon).", "BoltzTraP2, band interpolation and Boltzmann transport (9 atoms, 7 bands, 454 irreducible k-points): 6 s on 4 vCPUs (AMD EPYC).", "BoltzTraP2, band interpolation and search for valleys (9 atoms, 7 bands, 454 irreducible k-points): 4 s on 4 vCPUs (AMD EPYC).", "Together these used 2.0 vCPU-hours."]}}